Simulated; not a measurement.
{"formula": "Au2ZrIn", "space_group": "Fm-3m", "property": "surface energy and work function", "of": {"face": "(1 1 0)", "termination": "Au2ZrIn, with Au2ZrIn at 2.39 Å beneath it as cut"}, "method": {"name": "r²SCAN on a slab", "program": "dft", "known_error": "In our r²SCAN tests, work functions were 0.2 eV too low on average and up to 0.7 (37 faces of 16 crystals), and five elements' mean surface energies within 21% of measurement; compounds' are untested."}, "notes": ["The surface stress is rough: in our test on one face of a metal, it went from 0.8 to 1.9 N/m with the mesh and the thickness.", "The cut breaks 12.3 Au–Au (3.38 Å), 12.3 Au–In (2.93 Å), 12.3 Au–Zr (2.93 Å) and 12.3 Zr–In (3.38 Å) bonds per nm², for the two new faces together.", "The slab is bare and stoichiometric. A learned potential (PET-OMat) chose its cut and starting positions, from which r²SCAN relaxed it. A reconstruction may have been missed, and no other thickness was tried.", "The values leave out spin–orbit coupling."], "structure": {"cell": {"a": 6.77}, "sites": [["Au", "8c", 0.25, 0.25, 0.25], ["Zr", "4a", 0, 0, 0], ["In", "4b", 0.5, 0.5, 0.5]], "relaxed_in": "r²SCAN", "starting_structure": "a measured one from the Crystallography Open Database", "slab": {"atoms": 28, "thickness_A": 16.8, "surface_cell": {"a": 4.79, "b": 6.77, "gamma": 90.0}}}, "values": {"surface_energy_J_per_m2": 1.14, "work_function_eV": 4.57, "tensile_surface_stress_averaged_over_directions_N_per_m": 2.8, "outer_atoms_move_out_from_slab_middle_A": {"Au": 0.04, "Zr": -0.18, "In": 0.23}}, "ground_state": {"method": "r²SCAN", "program": "dft", "energy_above_hull_meV_per_atom": 29, "magnetic_order": "none"}, "run_times": {"this_property": ["The learned potential PET-OMat, first guess at the structure, which DFT may not use (4 atoms): 9 s on 4 vCPUs (Intel Xeon).", "The learned potential PET-OMat, screening and relaxations of candidate slabs, 3 runs (at most 112 atoms): from 26 s (1 face) to 97 s (8 faces) on 16 vCPUs (AMD EPYC), summing to 3.2 min.", "r²SCAN relaxation in a fixed cell (28 atoms, 48 k-points, cell with vacuum, 5 steps): 4 s on one H100 GPU.", "r²SCAN single point, 2 runs: 84 s (8 atoms, 1,428 k-points) and 2.0 min (28 atoms, 96 k-points, cell with vacuum) on 16 vCPUs (Intel Xeon).", "r²SCAN single point (4 atoms, 2,688 k-points): 41 s on 4 vCPUs (AMD EPYC 9R45).", "r²SCAN relaxation in a fixed cell, 4 runs (cell with vacuum): from 16 s (16 atoms, 64 k-points, 4 steps) to 72 s (32 atoms, 40 k-points, 7 steps) on 16 vCPUs (AMD EPYC), summing to 3.0 min.", "r²SCAN single point, 5 runs: from 16 s (16 atoms, 144 k-points, cell with vacuum) to 80 s (40 atoms, 72 k-points, cell with vacuum) on 16 vCPUs (AMD EPYC), summing to 3.4 min.", "r²SCAN single point, 2 runs (4 atoms): 33 s (2,448 k-points) and 37 s (2,880 k-points) on 4 vCPUs (AMD EPYC).", "Together these used 3.6 vCPU-hours and 4 s of an H100.", "These runs were for 5 cuts of its faces together."]}}